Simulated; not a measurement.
{"material": "amorphous Si₉₂Zr₈ oxide", "nominal_atomic_percent": {"O": 66.67, "Si": 30.67, "Zr": 2.67}, "how_its_cells_were_made": "The learned potential PET-MAD-S 1.6 cooled 6 melts of about 100 atoms (starting temperature 4200 to 4500 K) at 92 to 99 K/ps, with its pressure corrected to DFT's, to 45% of their starting temperature, and then to 300 K in a few ps. VASP, in r²SCAN+rVV10 without spin, then relaxed each glass's atoms and volume at 0 K. Springs kept the hot anions from pairing. So fast a quench leaves more disorder than a real glass has, and the composition may really crystallise or unmix.", "cell": "Number 6 of 6. One cell's values scatter about the glass's.", "atoms_in_the_cell": {"O": 66, "Si": 30, "Zr": 3}, "structure": {"method": "A learned potential's quench, last relaxed in r²SCAN+rVV10 by our DFT code.", "cubic_cell_side_angstrom": 11.323, "positions_angstrom": {"O": [[8.19, 4.15, 2.3], [1.11, 0.48, 2.39], [8.02, 7.24, 8.05], [3.38, 4.44, 3.79], [4.82, 10.86, 9.25], [11.18, 2.97, 0.23], [10.77, 9.64, 1.57], [5.5, 8.91, 4.87], [10.24, 3.07, 9.15], [10.06, 8.91, 7.32], [8.94, 10.3, 11.07], [7.62, 1.65, 1.8], [2.08, 5.53, 5.66], [0.17, 7.16, 6.15], [5.66, 8.18, 7.41], [4.85, 1.39, 11.18], [3.52, 10.04, 7.04], [0.67, 6.11, 0.86], [5.1, 8.6, 2.39], [1.54, 6.31, 3.23], [1.04, 9.68, 6.69], [10.21, 5.29, 10.5], [6.19, 2.39, 6.81], [5.78, 5.8, 8.64], [2.44, 11.27, 4.67], [3.9, 1.27, 7.49], [7.75, 9.11, 6.19], [1.72, 2.6, 5.21], [11.31, 10.25, 10.35], [2.46, 7.76, 7.95], [6.58, 6.07, 6.19], [7.05, 0.45, 10.16], [10.66, 2.11, 6.78], [10.18, 7.89, 11.06], [10.41, 5.48, 2.75], [4.94, 3.68, 9.89], [1.13, 3.85, 2.35], [3.6, 10.75, 2.3], [3.77, 7.07, 4.24], [5.44, 10.26, 0.42], [10.76, 9.15, 4.64], [6.17, 11.05, 2.86], [8.53, 5.56, 4.46], [5.85, 10.8, 6.77], [8.8, 11.14, 3.2], [0.55, 0.84, 8.49], [3.25, 3.27, 0.55], [8.55, 3.29, 11.2], [6.03, 3.51, 0.89], [1.09, 5.44, 7.98], [7.99, 9.75, 8.73], [4.25, 2.49, 5.22], [9.31, 0.65, 8.85], [0.97, 7.05, 9.92], [8.46, 3.23, 6.27], [10.83, 4.63, 6.13], [7.27, 1.52, 4.48], [11.09, 0.5, 4.89], [1.72, 0.92, 10.88], [4.15, 3.98, 7.47], [2.12, 10.19, 9.1], [6.48, 4.0, 4.67], [3.06, 1.92, 2.98], [9.9, 3.26, 4.18], [3.28, 5.68, 9.35], [6.23, 6.56, 3.67]], "Si": [[6.14, 9.27, 6.28], [10.44, 1.69, 8.38], [2.27, 9.34, 7.75], [4.53, 4.79, 8.83], [11.13, 8.71, 6.12], [4.56, 11.11, 7.69], [6.94, 5.56, 4.72], [4.74, 2.99, 0.02], [10.32, 9.48, 0.06], [6.5, 6.8, 7.62], [10.0, 3.3, 5.81], [5.54, 0.07, 10.59], [7.46, 0.69, 3.09], [1.98, 6.47, 8.83], [3.02, 2.94, 4.28], [5.1, 10.18, 2.0], [10.05, 3.67, 10.66], [7.58, 3.15, 1.18], [8.36, 10.96, 9.72], [11.12, 6.57, 10.92], [2.72, 5.86, 4.21], [1.12, 11.24, 9.81], [4.6, 2.58, 6.78], [9.28, 4.58, 3.4], [0.69, 5.67, 6.44], [0.63, 5.37, 2.28], [8.49, 8.74, 7.59], [5.15, 7.77, 3.78], [2.57, 0.34, 3.12], [7.09, 2.75, 5.51]], "Zr": [[1.56, 2.33, 1.08], [1.2, 0.82, 5.99], [10.67, 10.62, 3.3]]}}, "density": {"method": "The volume that VASP's r²SCAN+rVV10 gave after the learned potential's quench.", "known_error": "It was 4% from the measured density (root mean square) in 45 oxide glasses and dense films.", "g_per_cm3": 2.48}, "thermal_conductivity": {"method": "Calculated by the harmonic theory of Allen and Feldman, in r²SCAN+rVV10 without spin, by our plane-wave PAW DFT code. That relaxed the cell's atoms again at its volume, to 0.003 eV/Å, and found its force constants by perturbation theory, at 500 eV and Γ. They were interpolated to 4×4×4 wavevectors, with the long-ranged forces of the Born charges. A mode's diffusivity sums its couplings to the others by the heat flux, and we gave that sum's delta function a Gaussian's standard deviation of 1.5 meV, which is four spacings of the lower half of the modes. The modes have Bose–Einstein statistics, and the structure is frozen at every temperature. Anharmonicity, the long free paths of sound waves, any electrons' heat and a film's interfaces are left out.", "known_error": "It usually reads low, and it failed its check on films. For about 55 bulk oxide glasses at room temperature, it gave a median 0.8 of the measured value, and 0.65 to 1.1 for eight in ten. About a quarter of those were measured as diffusivities, which we multiplied by our own heat capacities. For 19 oxide and nitride films the median was 0.8 too, but that range was 0.5 to 1.6, and it predicted the changes between one laboratory's films no better than assuming none. In–Zn and In–Ga–Zn oxides read 0.45 to 0.75, and no oxide of Hf or Zr could be checked. Other temperatures are nearly unchecked, and the cold values can be much lower still, as Si₃N₄'s was at 100 K.", "at_300_k_w_per_m_k": 0.915, "along_x_y_and_z_at_300_k_w_per_m_k": [0.939, 0.959, 0.848], "by_temperature_w_per_m_k": {"100 K": 0.466, "150 K": 0.641, "200 K": 0.762, "250 K": 0.849, "300 K": 0.915, "400 K": 1.01, "500 K": 1.06, "600 K": 1.1}}, "dielectric_response": {"method": "Perturbation theory in r²SCAN+rVV10 by our DFT code, on a shifted 2×2×2 mesh, with the ions' part from the harmonic modes at Γ. One soft mode can dominate that part in a cell.", "known_error": "These weren't themselves checked against measurements. In 356 oxide cells both constants were a median 2% above those of a method in VASP, whose static constant erred by about 25% against measured oxides. That one was 1.6 to 1.8 times too high for five of nine films with much La or Zr, and only 0.4 to 0.6 of the four highest measured constants, those of Nb₂O₅, SrTa₂O₆, LaLuO₃ and a bismuth borate.", "electronic_dielectric_constant": 2.32, "static_dielectric_constant": 4.67, "mean_born_charges_e": {"O": -1.7, "Si": 3.3, "Zr": 4.31}}, "run_times": ["r²SCAN+rVV10 relaxation, perturbation theory with a field and Allen–Feldman sums in our DFT code (99 atoms): 483 s on 16 vCPUs (AMD EPYC)."]}